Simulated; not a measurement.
{"formula": "InSnMoO6", "space_group": "P4_2nm", "property": "altermagnetism and spin splitting", "method": {"name": "r²SCAN+U (U = 2.7 eV on Mo)", "program": "dft", "known_error": "Its classing of a given order agreed with a second analysis for all 137 antiferromagnets in our tests, and r²SCAN overstated the largest splitting by 40% in the one metal that we set against photoemission (Yang et al., arXiv:2405.12575)."}, "notes": ["A mean splitting is over a k-mesh with points where symmetry allows no splitting, which in our tests made it typically 5% too low, and can hide most of a small one.", "The remaining notes are on the crystal's structure and ground state.", "The gap in r²SCAN+U may be too narrow, but a U on Mo or W can also open a gap in a crystal that is really a metal.", "r²SCAN+U can choose the wrong magnetic order, or give one to a crystal that really has none.", "A U can give moments to a compound with one d electron that really has none, as it does the metal SrVO₃, and VO₂, whose ions really pair."], "structure": {"cell": {"a": 4.729, "c": 9.691}, "sites": [["In", "2a", 0, 0, 0], ["Sn", "2a", 0, 0, 0.3337], ["Mo", "2a", 0, 0, 0.666], ["O", "4c", 0.1852, 0.1852, 0.5061], ["O", "4c", 0.1961, 0.1961, 0.8237], ["O", "4c", 0.2116, 0.2116, 0.1742]], "relaxed_in": "r²SCAN+U (U = 2.7 eV on Mo)", "starting_structure": "a calculated one from the Alexandria database"}, "values": {"is_altermagnet": true, "largest_spin_moment_within_a_sphere_μB": 0.56, "wave_type": "d", "mean_splitting_in_the_top_1_eV_of_filled_states_eV": 0.054, "mean_splitting_in_the_bottom_1_eV_of_empty_states_eV": 0.098, "largest_splitting_in_those_filled_states_eV": 0.379, "is_clearly_below_other_sorts_of_order": true, "best_other_order_less_best_altermagnet_meV_per_magnetic_atom": 4.6}, "ground_state": {"method": "r²SCAN+U", "program": "dft", "energy_above_hull_meV_per_atom": 18, "magnetic_order": "antiferromagnetic"}, "notes_on_the_results": {"notes": ["In the calculated order, spins are parallel out to 4.73 Å, and opposed in all of the Mo–Mo pairs at 5.89 Å and in none at 6.69 Å. The real crystal's pattern can be another.", "It is an altermagnet, of d-wave type. No translation or inversion takes one spin's atoms to the other's, but a fourfold screw rotation does. So the two spins' bands are split, with a sign that changes across two surfaces through Γ. Of the orders that were searched, the best that isn't an altermagnet lies 4.6 meV per Mo higher. That compares the best order of each sort on the structure and k-points of the search's rougher runs, and so leaves out what each gains by relaxing. An order that alternates from cell to cell is no altermagnet. For each of the 5 distinct ways to double the cell, the one that is most like this order was also run, with no atom moved from this order's own relaxed structure. The lowest of those, which alternates across the (100) planes, lies 4.6 meV per Mo higher. The energy that is given for the best other order counts the lowest of the doubled cells too.", "The splittings leave out spin–orbit coupling, and are between each band and the same band of the other spin at its k-point. The largest splitting found in the top 1 eV of the filled states is 0.38 eV, between −0.38 and 0.00 eV from the valence top, at a point near k = (0.25, 0.25, 0). Bands are paired in order of energy, which understates a splitting where they cross. Here k is in the reciprocal axes of the conventional cell."]}, "run_times": {"this_property": ["r²SCAN+U single point, 6 runs (spin-polarised): from 18 s (18 atoms, 128 k-points) to 42 s (36 atoms, 64 k-points) on 16 vCPUs (AMD EPYC), summing to 3.1 min."]}}